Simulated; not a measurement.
{"formula": "BaSr2AlO4F", "space_group": "I4/mcm", "property": "electric field gradients and quadrupole couplings", "method": {"name": "r²SCAN", "program": "dft", "known_error": "In our tests on 74 crystals, 83 quadrupole couplings of various elements lay typically 10% from the measured ones, and within 25% four times in five, though small ones can be far off."}, "notes": ["The gradients are for atoms at rest. Vzz is the tensor's principal value of largest size. A coupling is the size of eQVzz/h, for the isotope's tabulated quadrupole moment Q (Stone, IAEA, INDC(NDS)-0833, 2021).", "The remaining notes are on the crystal's structure and ground state.", "The gap in r²SCAN is typically 20 to 30% too narrow, by our tests."], "structure": {"cell": {"a": 6.901, "c": 11.207}, "sites": [["Ba", "4a", 0, 0, 0.25], ["Sr", "8h", 0.1688, 0.6688, 0], ["Al", "4b", 0, 0.5, 0.25], ["O", "16l", 0.1384, 0.6384, 0.3535], ["F", "4c", 0, 0, 0]], "relaxed_in": "r²SCAN", "starting_structure": "a calculated one from the Materials Cloud three-dimensional crystals database, as copied in the data set Massive Atomic Diversity"}, "values": {"sites": {"Ba": {"Vzz_1e21_V_per_m2": 7.37, "asymmetry": 0.0, "isotope": "137Ba", "quadrupole_coupling_size_MHz": 42.0, "highest_NQR_line_MHz": 21.0}, "Sr": {"Vzz_1e21_V_per_m2": 3.73, "asymmetry": 0.64, "isotope": "87Sr", "quadrupole_coupling_size_MHz": 27.5, "highest_NQR_line_MHz": 4.43}, "Al": {"Vzz_1e21_V_per_m2": -1.76, "asymmetry": 0.0, "Vzz_axis": "along c", "isotope": "27Al", "quadrupole_coupling_size_MHz": 6.24, "highest_NQR_line_MHz": 1.87}, "O": {"Vzz_1e21_V_per_m2": -2.15, "asymmetry": 0.24, "isotope": "17O", "quadrupole_coupling_size_MHz": 1.33, "highest_NQR_line_MHz": 0.394}, "F": {"Vzz_1e21_V_per_m2": -0.25, "asymmetry": 0.0}}}, "ground_state": {"method": "r²SCAN", "program": "dft", "energy_above_hull_meV_per_atom": 0, "magnetic_order": "none"}, "notes_on_the_results": {"notes": ["By Löwdin's projections, Al's p orbital along the axis of Vzz holds 0.46 electrons, and the two across it 0.44 each on average. These counts move charge from anions to cations, so they compare only between sites with like neighbours, and to about 0.03 electron. So small an imbalance says little about the gradient."]}, "run_times": {"this_property": ["r²SCAN single point with electric field gradients (18 atoms, 144 k-points): 8 s on 4 vCPUs (AMD EPYC).", "r²SCAN single point (18 atoms, 144 k-points): 10 s on 4 vCPUs (AMD EPYC).", "Together these used 72 vCPU-seconds."]}}